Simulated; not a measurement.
{"formula": "RhGa2Ge", "space_group": "Cmcm", "property": "plasma frequency and Fermi velocity", "method": {"name": "r²SCAN", "program": "The DFT code and BoltzTraP2 26.3.1", "known_error": "In our tests on 28 metals, its plasma frequencies missed the measured ones by 13% in the median and were mostly too high, most of all in the magnets Fe and FeSn, at 1.7 and 2.6 times the measured."}, "notes": ["BoltzTraP2 interpolated the bands from 700 irreducible k-points. The sums over the Fermi surface are at 300 K, without spin–orbit coupling. The plasma frequency is Drude's, unscreened. All electrons are taken to have one mean free path λ, which isn't calculated. Correlations that make electrons heavier are left out."], "structure": {"cell": {"a": 3.447, "b": 8.682, "c": 8.591}, "sites": [["Rh", "4c", 0, 0.2211, 0.25], ["Ga", "8f", 0, 0.3629, 0.5382], ["Ge", "4c", 0, 0.9305, 0.25]], "relaxed_in": "r²SCAN", "starting_structure": "a calculated one from the Alexandria database"}, "values": {"plasma_frequency_eV": 3.83, "rms_fermi_velocity_1e5_m_per_s": 6.78, "resistivity_times_mean_free_path_1e-16_ohm_m2": 23.6, "lowest_plasma_frequency_eV": 2.88, "highest_plasma_frequency_eV": 4.95, "resistivity_times_mean_free_path_along_best_axis_1e-16_ohm_m2": 14.6, "resistivity_times_mean_free_path_along_worst_axis_1e-16_ohm_m2": 41.6}, "ground_state": {"method": "r²SCAN", "program": "dft", "energy_above_hull_meV_per_atom": 138, "magnetic_order": "none"}, "notes_on_the_results": {"notes": ["The plasma frequency is 4.95 eV along a, 3.33 along b and 2.88 along c, with a root mean square of 3.83. On their own k-mesh, these sums have 0.20 states per eV and atom at the Fermi level.", "The resistivity times λ is 14.6 × 10⁻¹⁶ Ω m² along a, 29.1 along b and 41.6 along c, with a harmonic mean of 23.6."]}, "run_times": {"this_property": ["r²SCAN single point with band energies (8 atoms, 384 k-points, bands at 124 k-points): 16 s on 4 vCPUs (AMD EPYC).", "r²SCAN single point with band energies, 4 runs (8 atoms, 384 k-points): from 11 s to 22 s (both of those: bands at 320 k-points) on 16 vCPUs, summing to 59 s.", "BoltzTraP2, band interpolation and Boltzmann transport, 3 runs (8 atoms, 6 bands): from 5 s (124 irreducible k-points) to 6 s (700 irreducible k-points) on 4 vCPUs (AMD EPYC), summing to 16 s.", "Together these used 18 vCPU-minutes."]}}